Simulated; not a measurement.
{"material": "amorphous Al₀.₆Ga₀.₄O₁.₅ on 4H-SiC", "family": "amorphous insulators on GaN and silicon carbide", "design": {"channel": "4H-SiC", "host": "Al", "guest": "Ga", "share": 0.4, "nitrogen": 0}, "what": "one cell of amorphous Al₀.₆Ga₀.₄O₁.₅", "formula": "Al30Ga20O75", "method": "Quenched from the melt with the learned potential PET-MAD, which also gave the vibrations, and relaxed with its cell in r²SCAN (our DFT code). The gap with vibrations is from one snapshot, so its difference from the gap at rest is noisy. A gap is at Γ. It passes over one filled level for every 20 anions, and up to as many empty ones that are spread over fewer than ten atoms. The optical permittivity is from r²SCAN in VASP.", "check_against_measurements": {"summary": "Barriers for holes were compared with 18 photoemission values from three groups, mostly of simple oxides on GaN. A change of insulator within one group's values was 0.63 eV off, against 1.03 eV for predicting no change, but among the metal oxides alone it was hardly better than predicting no change. Barriers for electrons failed the same check (1.6 eV off, no better than no change), and oxynitrides, the interface's own dipole and the other properties are unchecked.", "properties": {"barrier for holes": {"bar": "missed, with an error in a change of 0.63 eV, where 0.5 was allowed and predicting no change gives 1.03", "least_change_taken_as_resolved": "0.65 eV"}}, "failed": {"barrier for electrons": "an error in a change of 1.63 eV, against a bar of 0.50 and 1.60 for predicting no change"}}, "known_limit": "Against 12 measured cases on GaN and SiC, ten of this method's conduction edges were within about 0.8 eV, as often high as low. MgO's was about 3 eV too low, and that of an oxide of Al and Ti 1.5 eV too high. So a change in the barrier for electrons between insulators was no better than predicting none.", "caveats": ["By our own rule, a cell is partly crystallised if its cations' strongest Bragg peak is over half a perfect crystal's. Glassy ones have 0.15 to 0.4 of it, and some lie between.", "The hybrid's gaps of these glasses can miss those of real films by about 2 eV either way. Silica's is 9.9 eV against a measured 8.9 (Afanas'ev and Stesmans, 2000), and MgO's barriers on GaN are 2.3 eV for holes and 0.1 for electrons, against a measured 1.2 and 2.8 (Supardan and colleagues, 2019)."], "quench_ps": 14.4, "partly_crystallised": false, "density_g_cm3": 3.856, "optical_permittivity_zz": 2.97, "gap_ev": {"r2scan": 3.521, "hse06": 4.639, "dielectric_dependent_pbe0": 6.27, "dielectric_dependent_pbe0_with_vibrations": 6.219}, "cations": {"Al": {"anions_around": 4.467, "median_bond_angstrom": 1.807}, "Ga": {"anions_around": 4.6, "median_bond_angstrom": 1.888}}, "largest_force_left_ev_angstrom": 0.039, "structure_from_learned_potential": {"lattice_angstrom": [[11.37, 0.0, 0.0], [0.0, 11.37, 0.0], [0.0, 0.0, 11.37]], "sites_fractional": [["Al", 0.5204, 0.7168, 0.3628], ["O", 0.5254, 0.102, 0.6244], ["O", 0.5984, 0.0835, 0.9604], ["O", 0.2318, 0.8804, 0.4845], ["Al", 0.7237, 0.9221, 0.5375], ["O", 0.2022, 0.3008, 0.4878], ["O", 0.6029, 0.6378, 0.4863], ["Al", 0.9114, 0.037, 0.1529], ["O", 0.9677, 0.3095, 0.8752], ["Ga", 0.9938, 0.1853, 0.3755], ["Al", 0.1596, 0.9945, 0.9986], ["O", 0.8713, 0.6261, 0.4366], ["O", 0.0016, 0.8387, 0.5401], ["Al", 0.0937, 0.9185, 0.4372], ["O", 0.9563, 0.1796, 0.0928], ["Ga", 0.2299, 0.1376, 0.507], ["O", 0.6342, 0.2685, 0.5209], ["O", 0.4007, 0.277, 0.0], ["O", 0.479, 0.0771, 0.156], ["O", 0.0403, 0.5247, 0.2145], ["O", 0.0956, 0.096, 0.8941], ["Al", 0.3366, 0.6059, 0.2407], ["O", 0.4381, 0.8999, 0.9826], ["Ga", 0.4759, 0.7735, 0.0832], ["O", 0.9981, 0.4131, 0.6543], ["Al", 0.6961, 0.1835, 0.8906], ["O", 0.777, 0.011, 0.6602], ["O", 0.7505, 0.2548, 0.2962], ["Ga", 0.0075, 0.8225, 0.1633], ["O", 0.4301, 0.3521, 0.4322], ["Al", 0.0254, 0.7788, 0.6847], ["Ga", 0.9204, 0.2719, 0.642], ["O", 0.232, 0.6939, 0.3206], ["Al", 0.9006, 0.0196, 0.751], ["Al", 0.3501, 0.8511, 0.8664], ["O", 0.3033, 0.2392, 0.235], ["Ga", 0.2016, 0.6845, 0.9921], ["Al", 0.7256, 0.6056, 0.3888], ["O", 0.1493, 0.3489, 0.049], ["O", 0.4276, 0.8033, 0.4539], ["Al", 0.964, 0.1714, 0.9397], ["Al", 0.4132, 0.4395, 0.67], ["Al", 0.2913, 0.338, 0.3559], ["O", 0.6441, 0.8399, 0.0994], ["O", 0.3764, 0.1317, 0.4366], ["Al", 0.7196, 0.7155, 0.0315], ["O", 0.39, 0.1212, 0.8416], ["Al", 0.2716, 0.2528, 0.08], ["O", 0.4616, 0.5741, 0.3276], ["Ga", 0.8491, 0.4096, 0.931], ["O", 0.909, 0.0665, 0.3077], ["O", 0.84, 0.0988, 0.8772], ["O", 0.4016, 0.2867, 0.6628], ["O", 0.8921, 0.2581, 0.4793], ["Ga", 0.7865, 0.6354, 0.7832], ["O", 0.682, 0.46, 0.3652], ["Al", 0.5597, 0.703, 0.623], ["O", 0.2665, 0.9598, 0.2752], ["Al", 0.9495, 0.5794, 0.0945], ["O", 0.8186, 0.6479, 0.1287], ["O", 0.0022, 0.1393, 0.6905], ["O", 0.3272, 0.6498, 0.0901], ["Al", 0.7538, 0.3375, 0.4372], ["O", 0.5541, 0.4598, 0.6123], ["Al", 0.7288, 0.8441, 0.2535], ["O", 0.0956, 0.0743, 0.4457], ["Ga", 0.7422, 0.0926, 0.3228], ["Al", 0.9258, 0.5317, 0.5659], ["O", 0.18, 0.7377, 0.6882], ["O", 0.7714, 0.2434, 0.6956], ["O", 0.5699, 0.6518, 0.0101], ["O", 0.7925, 0.8522, 0.4129], ["O", 0.1757, 0.3183, 0.7742], ["O", 0.6457, 0.9718, 0.2744], ["O", 0.3676, 0.6972, 0.8602], ["O", 0.9171, 0.6529, 0.6757], ["O", 0.763, 0.0965, 0.1322], ["O", 0.247, 0.0989, 0.6614], ["O", 0.0471, 0.9667, 0.0999], ["O", 0.8573, 0.8837, 0.1716], ["O", 0.4061, 0.6737, 0.6458], ["Ga", 0.8022, 0.2635, 0.1388], ["Al", 0.2714, 0.6246, 0.7482], ["O", 0.7641, 0.4712, 0.8027], ["Ga", 0.4431, 0.2872, 0.843], ["Ga", 0.1285, 0.565, 0.3441], ["Ga", 0.1026, 0.4184, 0.8934], ["O", 0.0294, 0.8207, 0.3262], ["O", 0.3713, 0.9072, 0.7221], ["O", 0.893, 0.4006, 0.1184], ["Ga", 0.6248, 0.0097, 0.1091], ["Ga", 0.3613, 0.0859, 0.2672], ["O", 0.9807, 0.8939, 0.7706], ["O", 0.2735, 0.5023, 0.6457], ["O", 0.6239, 0.8365, 0.6048], ["O", 0.601, 0.2801, 0.8032], ["O", 0.0714, 0.2901, 0.2897], ["O", 0.7427, 0.2964, 0.9892], ["O", 0.6626, 0.7102, 0.2927], ["O", 0.1842, 0.5673, 0.8727], ["O", 0.2646, 0.0955, 0.0513], ["Al", 0.4768, 0.2294, 0.5299], ["Al", 0.1433, 0.1661, 0.7605], ["O", 0.7949, 0.7324, 0.9029], ["O", 0.9696, 0.521, 0.9488], ["Ga", 0.5344, 0.4766, 0.4406], ["O", 0.257, 0.4731, 0.2902], ["Al", 0.3136, 0.8326, 0.3468], ["O", 0.2112, 0.8556, 0.9414], ["Al", 0.6845, 0.3851, 0.6867], ["Al", 0.9197, 0.7723, 0.4288], ["Ga", 0.1513, 0.4098, 0.6014], ["Al", 0.6828, 0.1367, 0.6082], ["O", 0.0584, 0.7021, 0.0739], ["O", 0.7008, 0.0618, 0.4729], ["O", 0.6186, 0.6459, 0.7549], ["O", 0.4339, 0.7776, 0.2403], ["O", 0.0738, 0.5301, 0.4905], ["Al", 0.0408, 0.3702, 0.1663], ["O", 0.435, 0.4648, 0.8231], ["Ga", 0.5083, 0.6031, 0.8691], ["O", 0.79, 0.4427, 0.5658], ["Ga", 0.4304, 0.0876, 0.9972], ["Al", 0.3992, 0.0601, 0.7034], ["Ga", 0.3229, 0.8062, 0.5946]]}, "structure_after_r2scan": {"lattice_angstrom": [[11.329, -0.058, 0.202], [-0.058, 11.402, 0.009], [0.202, 0.009, 11.35]], "sites_fractional": [["Al", 0.5223, 0.7157, 0.3637], ["O", 0.5232, 0.1044, 0.6261], ["O", 0.6004, 0.0868, 0.9585], ["O", 0.2333, 0.881, 0.4883], ["Al", 0.7218, 0.9234, 0.5381], ["O", 0.2026, 0.2993, 0.4882], ["O", 0.6048, 0.6397, 0.4856], ["Al", 0.911, 0.0367, 0.1531], ["O", 0.969, 0.3088, 0.8756], ["Ga", 0.9931, 0.1808, 0.3754], ["Al", 0.1609, 0.9979, 0.9966], ["O", 0.8739, 0.6278, 0.4343], ["O", 0.004, 0.8382, 0.5368], ["Al", 0.1003, 0.9178, 0.4306], ["O", 0.9553, 0.1792, 0.0914], ["Ga", 0.2289, 0.1361, 0.5062], ["O", 0.6357, 0.2703, 0.5254], ["O", 0.4011, 0.2754, 0.9998], ["O", 0.4784, 0.0756, 0.1552], ["O", 0.0421, 0.5239, 0.2143], ["O", 0.0971, 0.0978, 0.8935], ["Al", 0.341, 0.6075, 0.2428], ["O", 0.441, 0.8994, 0.9825], ["Ga", 0.4773, 0.7753, 0.0826], ["O", 0.9955, 0.4126, 0.6556], ["Al", 0.6973, 0.1888, 0.8846], ["O", 0.7785, 0.0131, 0.6566], ["O", 0.7484, 0.2544, 0.2974], ["Ga", 0.0081, 0.8224, 0.1599], ["O", 0.433, 0.3513, 0.4321], ["Al", 0.0246, 0.7795, 0.6819], ["Ga", 0.9196, 0.2708, 0.6418], ["O", 0.234, 0.6932, 0.3254], ["Al", 0.8998, 0.0197, 0.7479], ["Al", 0.3525, 0.8525, 0.869], ["O", 0.3054, 0.2395, 0.237], ["Ga", 0.2056, 0.6828, 0.9932], ["Al", 0.7295, 0.6076, 0.3857], ["O", 0.1506, 0.3484, 0.0497], ["O", 0.4289, 0.8023, 0.4551], ["Al", 0.9625, 0.1705, 0.9385], ["Al", 0.4115, 0.4426, 0.6714], ["Al", 0.2954, 0.3398, 0.3568], ["O", 0.645, 0.8405, 0.0974], ["O", 0.379, 0.131, 0.4367], ["Al", 0.7201, 0.7137, 0.0316], ["O", 0.3875, 0.1185, 0.8423], ["Al", 0.2702, 0.2523, 0.0835], ["O", 0.4634, 0.5737, 0.3301], ["Ga", 0.8487, 0.4109, 0.9242], ["O", 0.9051, 0.0659, 0.3074], ["O", 0.8401, 0.0994, 0.8751], ["O", 0.4012, 0.2901, 0.665], ["O", 0.8897, 0.2546, 0.4803], ["Ga", 0.7838, 0.6355, 0.7814], ["O", 0.6872, 0.4611, 0.3655], ["Al", 0.5603, 0.702, 0.6246], ["O", 0.265, 0.9578, 0.2811], ["Al", 0.9479, 0.5742, 0.0962], ["O", 0.8163, 0.6441, 0.1261], ["O", 0.0034, 0.1407, 0.6886], ["O", 0.3277, 0.6507, 0.0924], ["Al", 0.7561, 0.3382, 0.4367], ["O", 0.5544, 0.4622, 0.6119], ["Al", 0.7279, 0.8464, 0.2539], ["O", 0.096, 0.073, 0.4439], ["Ga", 0.7373, 0.0925, 0.3218], ["Al", 0.9267, 0.5311, 0.5648], ["O", 0.1779, 0.7353, 0.6882], ["O", 0.7687, 0.2417, 0.7002], ["O", 0.5688, 0.652, 0.0096], ["O", 0.7914, 0.8523, 0.413], ["O", 0.1764, 0.3191, 0.7717], ["O", 0.641, 0.9703, 0.2753], ["O", 0.3631, 0.6983, 0.8636], ["O", 0.9163, 0.653, 0.6722], ["O", 0.7616, 0.0958, 0.1334], ["O", 0.2473, 0.0984, 0.6607], ["O", 0.0477, 0.9685, 0.1], ["O", 0.8572, 0.883, 0.1696], ["O", 0.4059, 0.6735, 0.649], ["Ga", 0.802, 0.2637, 0.1375], ["Al", 0.27, 0.6248, 0.7483], ["O", 0.7631, 0.4712, 0.8002], ["Ga", 0.4381, 0.2869, 0.8401], ["Ga", 0.1287, 0.5638, 0.3422], ["Ga", 0.1041, 0.4167, 0.8949], ["O", 0.0309, 0.8237, 0.322], ["O", 0.37, 0.9058, 0.7229], ["O", 0.8939, 0.4005, 0.1254], ["Ga", 0.6246, 0.0091, 0.1066], ["Ga", 0.3602, 0.0859, 0.2689], ["O", 0.979, 0.8953, 0.7671], ["O", 0.2726, 0.5032, 0.6445], ["O", 0.622, 0.8371, 0.6094], ["O", 0.5978, 0.286, 0.8051], ["O", 0.0709, 0.2875, 0.2889], ["O", 0.7448, 0.2969, 0.9879], ["O", 0.665, 0.7104, 0.2907], ["O", 0.1856, 0.5647, 0.8752], ["O", 0.2636, 0.0962, 0.0551], ["Al", 0.4767, 0.2302, 0.5314], ["Al", 0.1425, 0.1676, 0.7584], ["O", 0.7963, 0.7313, 0.9007], ["O", 0.969, 0.5188, 0.9488], ["Ga", 0.5369, 0.4772, 0.4406], ["O", 0.2602, 0.4731, 0.2906], ["Al", 0.3164, 0.8311, 0.3496], ["O", 0.2119, 0.8588, 0.9433], ["Al", 0.6817, 0.3851, 0.6861], ["Al", 0.9202, 0.7752, 0.428], ["Ga", 0.1511, 0.4093, 0.6023], ["Al", 0.6824, 0.1374, 0.6081], ["O", 0.0581, 0.6999, 0.0726], ["O", 0.6952, 0.0608, 0.4731], ["O", 0.617, 0.6452, 0.7556], ["O", 0.4357, 0.7744, 0.2417], ["O", 0.0741, 0.5273, 0.4898], ["Al", 0.0403, 0.3697, 0.1688], ["O", 0.4292, 0.4666, 0.8244], ["Ga", 0.5034, 0.603, 0.8721], ["O", 0.7918, 0.4411, 0.5646], ["Ga", 0.4323, 0.0917, 0.9972], ["Al", 0.3958, 0.0576, 0.7039], ["Ga", 0.3221, 0.8052, 0.5963]]}, "run_times": ["r²SCAN and HSE06 on the channel's crystal in our DFT code (8 atoms): 8 s on 16 vCPUs (Intel Xeon).", "melt, quench and vibrations of the glass with PET-MAD, 6 runs (125 atoms): 2,132 to 4,314 s each on 4 vCPUs (AMD EPYC).", "r²SCAN relaxation of the glass in our DFT code, 6 runs (125 atoms): 94 to 353 s each on 16 vCPUs (AMD EPYC, Intel Xeon).", "levels of the glass in our DFT code, once with HSE06 and twice with dielectric-dependent PBE0, 6 runs (125 atoms): 272 to 484 s each on 16 vCPUs (AMD EPYC, Intel Xeon).", "melt and quench of the insulator on the channel with PET-MAD, 10 runs (295 atoms): 726 to 2,389 s each on 16 vCPUs (AMD EPYC, Intel Xeon).", "r²SCAN relaxation of the stack in our DFT code, 10 runs (391 atoms): 190 to 354 s each on 16 vCPUs (Intel Xeon)."]}